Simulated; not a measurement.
{"formula": "TlEr2Cu3S5", "space_group": "Cmcm", "property": "relaxed structure and formation energy", "method": {"name": "r²SCAN", "program": "our DFT code", "known_error": "On compounds of trivalent lanthanides with 4f in the core in our tests, it missed measured volumes by 1.5% and five formation enthalpies by 0.1 eV per atom on average. Its competing phases and elements may have used any of our builds. Put on one zero, their energies agreed within 0.13 meV per atom in nine of ten, but about one magnetic run in fifty ended in another state."}, "notes": ["A learned potential took the relaxation's first steps, and DFT finished it. No distortion of lower symmetry was looked for, except any that an order of spins or orbitals brings, so the crystal may be unstable against one.", "The values with spin–orbit coupling rest on a further run, with no atom moved. All the others leave it out. In our tests on six compounds, our DFT code and VASP differed by 0.01 eV per atom on average in the coupling's effect on the formation energy.", "The hull is built from a list of measured and predicted phases of these elements, in the same method. Most of those were relaxed by a learned potential and then loosely by DFT, which in a few left the potential's cell as it was.", "A label such as Cu1 counts that element's sites, in the structure's order.", "Our list of phases has no other structure of this formula, so none was compared.", "Er is calculated as trivalent, with its 4f electrons held in the core, so their moment and levels are left out. Its PAW file is pslibrary's, regenerated with an added f projector that was set by agreement with VASP.", "Holding 4f in the core leaves false steps in formation energy from one lanthanide to the next. The energy above the hull mostly cancels these steps. A frozen 4f shell overstates the lanthanides' contraction. In our r²SCAN tests against measured cells, insulators' volumes were typically 2% too large with Pr or Nd and 1 to 2% too small with Dy to Tm, against 0.5% too large with Y, La or Lu.", "r²SCAN puts Cu's and Ag's filled d levels too high, so such a compound's gap is typically 0.6 to 1.1 eV too narrow, and can close.", "Its values with spin–orbit coupling are our DFT code's without it, plus the changes that VASP finds in r²SCAN, since our DFT code can't add it with our PAW files that hold 4f electrons in the core."], "structure": {"cell": {"a": 3.896, "b": 13.742, "c": 16.3}, "sites": [["Tl", "4c", 0, 0.0697, 0.25], ["Er", "8f", 0, 0.1922, 0.5935], ["Cu", "4c", 0, 0.3527, 0.25], ["Cu", "8f", 0, 0.4172, 0.5376], ["S", "4c", 0, 0.7606, 0.25], ["S", "8f", 0, 0.1673, 0.0699], ["S", "8f", 0, 0.4386, 0.1143]], "relaxed_in": "r²SCAN", "before_relaxation": {"source": "a calculated one from the Materials Project", "space_group": "Cmcm", "cell": {"a": 3.909, "b": 13.817, "c": 16.311}, "sites": [["Tl", "4c", 0, 0.0709, 0.25], ["Er", "8f", 0, 0.1917, 0.5937], ["Cu", "4c", 0, 0.3528, 0.25], ["Cu", "8f", 0, 0.4171, 0.5409], ["S", "4c", 0, 0.7589, 0.25], ["S", "8f", 0, 0.1684, 0.0702], ["S", "8f", 0, 0.4385, 0.1153]]}}, "values": {"formation_energy_eV_per_atom": -1.293, "energy_above_hull_meV_per_atom": 0, "band_gap_eV": 1.65, "gap_is_direct": false, "least_direct_gap_eV": 1.85, "density_g_per_cm3": 6.77, "volume_Å3_per_atom": 19.83, "magnetic_order_without_4f_moments": "none", "formation_energy_with_spin_orbit_eV_per_atom": -1.277, "band_gap_with_spin_orbit_eV": 1.55, "least_direct_gap_with_spin_orbit_eV": 1.83, "dimensions_of_bonding": 3, "is_polar": false, "nearest_neighbours_Å": {"Cu–S": 2.32, "Er–S": 2.63, "Tl–S": 3.23}, "neighbours": {"Tl": "8 S (2 at 3.23, 2 at 3.27 and 4 at 3.45 Å) and 2 Cu at 3.56 Å", "Er": "6 S at 2.63 to 2.77 Å and 5 Cu (1 at 3.22, 2 at 3.26 and 2 at 3.27 Å) [ErS₆ octahedron, angles 87 to 94°]", "Cu1": "4 S (2 at 2.32 and 2 at 2.51 Å), 4 Er at 3.27 Å and 2 Tl at 3.56 Å [CuS₄ tetrahedron, angles 105 to 124°]", "Cu2": "4 S (2 at 2.33, 1 at 2.34 and 1 at 2.49 Å), 1 Cu at 2.58 Å and 3 Er (1 at 3.22 and 2 at 3.26 Å) [CuS₄ tetrahedron, angles 106 to 115°]", "S1": "2 Cu at 2.32 Å (114° apart), 2 Er at 2.63 Å and 2 Tl at 3.27 Å", "S2": "2 Cu at 2.33 Å (114° apart), 3 Er (1 at 2.69 and 2 at 2.77 Å) and 1 Tl at 3.23 Å", "S3": "3 Cu (1 at 2.34, 1 at 2.49 and 1 at 2.51 Å), 2 Er at 2.67 Å and 2 Tl at 3.45 Å"}, "shortest_distances_of_other_pairs_Å": {"Tl–Tl": 3.9, "Er–Er": 3.9}, "lowest_mixture_of_other_formulas": [{"formula": "Tl2Er3Cu5S8", "space_group": "Cm", "share_of_atoms": 0.545, "formation_energy_eV_per_atom": -1.22, "structure_is_from": "the Materials Project"}, {"formula": "TlEr2CuS4", "space_group": "Cmcm", "share_of_atoms": 0.242, "formation_energy_eV_per_atom": -1.688, "structure_is_from": "Alexandria"}, {"formula": "ErCu3S3", "space_group": "R-3", "share_of_atoms": 0.212, "formation_energy_eV_per_atom": -1.017, "structure_is_from": "the Materials Project"}], "energy_above_that_mixture_meV_per_atom": -3}, "notes_on_the_results": {"notes": ["Through its 8 S, Tl shares faces with 2 Tl, edges with 6 Er and 7 Cu, and corners with 6 Er and 6 Cu. Through its 6 S, Er shares edges with 3 Tl, 4 Er and 5 Cu, and corners with 3 Tl, 1 Er (Er–S–Er 151°) and 4 Cu. Through its 4 S, Cu1 shares edges with 3 Tl and 4 Er, and corners with 2 Tl and 6 Cu (Cu–S–Cu 114 to 150°). Through its 4 S, Cu2 shares edges with 2 Tl, 3 Er and 1 Cu, and corners with 2 Tl, 4 Er and 4 Cu (Cu–S–Cu 114 to 150°).", "The formation energy is relative to hcp Tl, hcp Er (taken without spin, though weak 5d moments would lower that metal by about 20 meV per atom in r²SCAN with 4f frozen), fcc Cu and orthorhombic S₈.", "The relaxed crystal is itself among the listed phases, one from the Materials Project, and the Materials Project or the COD lists a sample in its space group.", "No moments survive from a start with parallel spins.", "The band gap is indirect, from Γ to the zone-boundary point k = (0, 1, 0). The least direct gap lies at the zone-boundary point k = (0, 1, 0). Here k is in the reciprocal axes of the conventional cell.", "In VASP's r²SCAN, the gap with spin–orbit coupling is 1.56 eV, against 1.66 eV without it."]}, "run_times": {"relaxation_and_ground_state": ["The learned potential PET-OMat, first guess at the structure, which DFT may not use (22 atoms): 7 s on 4 vCPUs (Intel Xeon).", "Our DFT code, r²SCAN single point (22 atoms, 24 k-points, spin-polarised): 30 s on 4 vCPUs (AMD EPYC).", "Our DFT code, r²SCAN relaxation, 2 runs (22 atoms): 17 s (96 k-points, 2 steps) and 20 s (24 k-points, 7 steps) on 16 vCPUs (AMD EPYC).", "Our DFT code, r²SCAN single point with band energies, 2 runs (22 atoms, 24 k-points): 16 s (bands at 36 k-points) and 23 s (bands at 82 k-points) on 16 vCPUs (AMD EPYC)."]}}